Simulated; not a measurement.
{"formula": "MgCoIn2", "space_group": "Imm2", "property": "electric field gradients and quadrupole couplings", "method": {"name": "r²SCAN", "program": "dft", "known_error": "In our tests on 74 crystals, none a known magnet or with a U, 83 quadrupole couplings lay typically 10% from the measured ones, but small ones can be far off, and in four salts with nearly degenerate d orbitals Fe's Mössbauer splittings were mostly 1.6 to 3 times too large."}, "notes": ["The gradients are for atoms at rest. Vzz is the tensor's principal value of largest size. A coupling is the size of eQVzz/h, for the isotope's tabulated quadrupole moment Q (Stone, IAEA, INDC(NDS)-0833, 2021). A site's number counts its element's sites in the structure's order.", "Spin–orbit coupling is left out, which can move the gradients at and beside In. In our tests it moved some heavy elements' by next to nothing, and Bi's in Bi₂Se₃ by over half.", "The gradients are those of the magnetic state, whose order, uneven filling of the orbitals or slight distortion can give a site a gradient or an asymmetry that the structure's symmetry forbids. Where it makes a site's atoms differ, the largest is given. An NQR line leaves out the hyperfine field of that order, which would split it.", "The remaining notes are on the crystal's structure and ground state.", "r²SCAN puts the magnetic metals Cr, Fe and Co too low in energy beside many of their compounds, so one that has been made can seem unstable, most of all where that element is among its competing phases.", "r²SCAN can give a metal moments that are too large, or that the real one lacks, and can choose the wrong order."], "caution": "Some of these results are doubtful; see the notes after them.", "structure": {"cell": {"a": 2.898, "b": 4.323, "c": 13.061}, "sites": [["Mg", "2a", 0, 0, 0], ["Co", "2b", 0, 0.5, 0.3194], ["In", "2a", 0, 0, 0.6382], ["In", "2b", 0, 0.5, 0.8243]], "relaxed_in": "r²SCAN", "starting_structure": "a calculated one from the Alexandria database"}, "values": {"sites": {"Mg": {"Vzz_1e21_V_per_m2": 1.71, "asymmetry": 0.19, "isotope": "25Mg", "quadrupole_coupling_size_MHz": 8.21, "highest_NQR_line_MHz": 2.44}, "Co": {"Vzz_1e21_V_per_m2": -6.27, "asymmetry": 0.25, "isotope": "59Co", "quadrupole_coupling_size_MHz": 63.7, "highest_NQR_line_MHz": 13.6}, "In1": {"Vzz_1e21_V_per_m2": 10.5, "asymmetry": 0.88, "Vzz_axis": "along b", "isotope": "115In", "quadrupole_coupling_size_MHz": 196, "highest_NQR_line_MHz": 30.5}, "In2": {"Vzz_1e21_V_per_m2": 26.5, "asymmetry": 0.49, "Vzz_axis": "along c", "isotope": "115In", "quadrupole_coupling_size_MHz": 494, "highest_NQR_line_MHz": 80.7}}}, "ground_state": {"method": "r²SCAN", "program": "dft", "energy_above_hull_meV_per_atom": 130, "magnetic_order": "antiferromagnetic"}, "notes_on_the_results": {"notes": ["By Löwdin's projections, In1's p orbital along the axis of Vzz holds 0.81 electrons, and the two across it 0.86 each on average; In2's p orbital along the axis of Vzz holds 0.62 electrons, and the two across it 0.87 each on average. These counts move charge from anions to cations, so they compare only between sites with like neighbours, and to about 0.03 electron. In our tests such counts followed large changes of a gradient, but not always those of about 10%.", "At Mg and Co, a coarser mesh of k-points may change the gradient by up to a quarter, or by 0.04 × 10²¹ V/m² where it is small.", "Where the asymmetry is near 1, Vzz's sign and axis say little."]}, "run_times": {"this_property": ["r²SCAN single point with electric field gradients, 2 runs (8 atoms, spin-polarised): 1.8 min (1,152 k-points) and 2.9 min (2,400 k-points) on 16 vCPUs (Intel Xeon).", "r²SCAN single point (8 atoms, 540 k-points, spin-polarised): 66 s on 16 vCPUs (Intel Xeon).", "Together these used 92 vCPU-minutes."]}}